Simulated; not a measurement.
{"formula": "Ca2Cu3ZnGa4", "space_group": "P-4m2", "property": "electric field gradients and quadrupole couplings", "method": {"name": "r²SCAN", "program": "dft", "known_error": "In our tests on 74 crystals, 83 quadrupole couplings of various elements lay typically 10% from the measured ones, and within 25% four times in five, though small ones can be far off."}, "notes": ["The gradients are for atoms at rest. Vzz is the tensor's principal value of largest size. A coupling is the size of eQVzz/h, for the isotope's tabulated quadrupole moment Q (Stone, IAEA, INDC(NDS)-0833, 2021). A site's number counts its element's sites in the structure's order."], "caution": "Some of these results are doubtful; see the notes after them.", "values": {"sites": {"Ca": {"Vzz_1e21_V_per_m2": 1.17, "asymmetry": 0.18, "isotope": "43Ca", "quadrupole_coupling_size_MHz": 1.15, "highest_NQR_line_MHz": 0.247}, "Cu1": {"Vzz_1e21_V_per_m2": -0.16, "asymmetry": 0.0, "Vzz_axis": "along c", "isotope": "63Cu", "quadrupole_coupling_size_MHz": 0.873, "highest_NQR_line_MHz": 0.436}, "Cu2": {"Vzz_1e21_V_per_m2": -0.74, "asymmetry": 0.21, "Vzz_axis": "along c (towards a neighbouring Ga)", "isotope": "63Cu", "quadrupole_coupling_size_MHz": 3.96, "highest_NQR_line_MHz": 1.99}, "Zn": {"Vzz_1e21_V_per_m2": -0.59, "asymmetry": 0.0, "isotope": "67Zn", "quadrupole_coupling_size_MHz": 1.75, "highest_NQR_line_MHz": 0.526}, "Ga1": {"Vzz_1e21_V_per_m2": -2.93, "asymmetry": 0.0, "isotope": "69Ga", "quadrupole_coupling_size_MHz": 12.1, "highest_NQR_line_MHz": 6.06}, "Ga2": {"Vzz_1e21_V_per_m2": -2.94, "asymmetry": 0.0, "isotope": "69Ga", "quadrupole_coupling_size_MHz": 12.2, "highest_NQR_line_MHz": 6.08}, "Ga3": {"Vzz_1e21_V_per_m2": -0.59, "asymmetry": 0.5, "isotope": "69Ga", "quadrupole_coupling_size_MHz": 2.44, "highest_NQR_line_MHz": 1.27}}}, "structure": {"cell": {"a": 4.123, "c": 10.404}, "sites": [["Ca", "2g", 0, 0.5, 0.2509], ["Cu", "1a", 0, 0, 0], ["Cu", "2g", 0, 0.5, 0.6312], ["Zn", "1b", 0.5, 0.5, 0], ["Ga", "1c", 0.5, 0.5, 0.5], ["Ga", "1d", 0, 0, 0.5], ["Ga", "2g", 0, 0.5, 0.8638]], "relaxed_in": "r²SCAN", "starting_structure": "a calculated one from the Alexandria database"}, "ground_state": {"method": "r²SCAN", "program": "dft", "energy_above_hull_meV_per_atom": 33, "magnetic_order": "none"}, "notes_on_the_results": {"notes": ["At Cu1, a coarser mesh of k-points changes the gradient by 19%.", "At Cu2, a coarser mesh of k-points changes the gradient by 6%.", "By Löwdin's projections, Cu1's d orbitals hold 9.72 electrons, and dxy + dx²−y² − (dxz + dyz)/2 − dz² is +0.01, with z along the axis of Vzz; Cu2's d orbitals hold 9.70 electrons, and dxy + dx²−y² − (dxz + dyz)/2 − dz² is 0.00, with z along the axis of Vzz. These counts move charge from anions to cations, so they compare only between sites with like neighbours, and to about 0.03 electron. A positive imbalance makes Vzz more positive, but uneven p orbitals, which aren't counted, often outweigh it.", "At Ca, Zn, Ga1, Ga2 and Ga3, a coarser mesh of k-points may change the gradient by up to a quarter, or by 0.04 × 10²¹ V/m² where it is small."]}, "run_times": {"this_property": ["r²SCAN single point with electric field gradients (10 atoms, 2,250 k-points): 36 s on 16 vCPUs (AMD EPYC).", "r²SCAN single point with electric field gradients (10 atoms, 1,014 k-points): 53 s on 4 vCPUs (AMD EPYC).", "r²SCAN single point (10 atoms, 486 k-points): 41 s on 4 vCPUs (AMD EPYC).", "Together these used 16 vCPU-minutes."]}}